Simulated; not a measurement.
{"formula": "CdSe", "space_group": "I4/m", "property": "spin–orbit splittings at the band edges", "method": {"name": "r²SCAN with spin–orbit coupling", "program": "dft", "known_error": "In our tests on 11 semiconductors with no atom heavier than tellurium, r²SCAN's split-off energies were typically 5% under the measured ones (in Carrier and Wei, arXiv:cond-mat/0403409), while its gaps are usually too narrow, and its spin splittings have had only one test against measurement (Sakano et al., arXiv:1205.3005)."}, "notes": ["The bands, and so the gap, were made self-consistent with spin–orbit coupling, with no atom moved.", "The crystal has an inversion, which with time reversal keeps every level twofold, so no band's spins are split.", "The remaining notes are on the crystal's structure and ground state.", "The gap in r²SCAN+rVV10 is typically 20 to 30% too narrow, by our tests."], "caution": "Some of these results are doubtful; see the notes after them.", "values": {"r²SCAN_gap_without_the_coupling_eV": 1.26, "r²SCAN_gap_with_the_coupling_eV": 1.21, "valence_top_at": "Γ", "conduction_bottom_at": "Γ", "valence_spin_splitting_meV": 0, "valence_spin_splitting_coefficient_α_eV_Å": 0, "conduction_spin_splitting_meV": 0, "conduction_spin_splitting_coefficient_α_eV_Å": 0}, "measured": ["Measured on CdSe (α, P63mc): band gap 1.74 eV (298 K).", "Measured on CdSe (hexagonal, P63mc): band gap 1.74 eV.", "Measured on CdSe (phase not stated): band gap 1.7 eV (n-type electrode)."], "structure": {"cell": {"a": 11.184, "c": 4.316}, "sites": [["Cd", "8h", 0.1218, 0.3002, 0], ["Se", "8h", 0.1083, 0.7238, 0]], "relaxed_in": "r²SCAN+rVV10", "starting_structure": "a calculated one from the Alexandria database"}, "ground_state": {"method": "r²SCAN+rVV10", "program": "dft", "energy_above_hull_meV_per_atom": 133, "magnetic_order": "none"}, "notes_on_the_results": {"notes": ["Without the coupling, the valence edge at Γ has three levels within 406 meV. With it, the second pair of levels there lies 354 meV lower than the first, and the third 599 meV lower. The closest fit to one threefold level has a split-off energy of 315 meV. That doesn't count as a value, since levels so far apart may be unrelated, and fit by chance.", "Without the coupling, the conduction edge isn't a threefold level that lies clear of the other bands, so it gets no split-off energy.", "The remaining notes are on the crystal's structure and ground state.", "The crystal lies 133 meV per atom above another structure of this formula, a measured one (COD 9016056) in space group P6_3mc."]}, "run_times": {"this_property": ["r²SCAN single point, 2 runs (8 atoms): 6 s (48 k-points) and 29 s (160 k-points) on 4 vCPUs (Intel Xeon).", "r²SCAN single point with band energies, 2 runs (8 atoms, 48 k-points): 17 s (bands at 3 k-points) and 23 s (bands at 34 k-points) on 4 vCPUs (Intel Xeon).", "r²SCAN+SOC single point with band energies (8 atoms, 48 k-points, with a search for the band edges over many further k-points): 10 s on 16 vCPUs (Intel Xeon).", "Together these used 7.7 vCPU-minutes."]}}